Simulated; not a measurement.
{"formula": "LuIr", "space_group": "Pm-3m", "property": "relaxed structure and ground state", "method": {"name": "PBE0", "program": "dft", "in_general": "The crystal is relaxed with density functional theory in a plane-wave PAW code, using PBE0, a hybrid functional with a quarter of exact exchange, with spin. DFT starts from a learned potential's guess (PET-MAD or PET-OMat) where that lies near the starting structure, and from the starting structure too where the guess goes far. A few collinear magnetic orders are tried wherever a moment survives, and the relaxation keeps the starting symmetry unless such an order lowers it. All this is at 0 K, for perfectly ordered crystals, without zero-point energy, spin–orbit coupling, a Hubbard U or long-range dispersion forces. Here r²SCAN relaxes each crystal first and searches its magnetic orders. PBE0 then relaxes it again on a coarser k-mesh, and its energy is corrected to the usual mesh by the change that r²SCAN shows between the two. In HSE06, where we tested it, that leaves an error of about 2 meV per atom in an insulator, and up to 20 in a metal. Where both functionals give a crystal no moments and a gap of over 0.15 eV, and r²SCAN shows that the coarser mesh displaces its structure, that is corrected in the same way."}, "notes": ["PBE0 began from r²SCAN's result, and ran on a coarser k-mesh. Its energy is corrected to the usual mesh by the change that r²SCAN shows between the two, which in a metal leaves it uncertain by 5 to 20 meV per atom."], "values": {"volume_Å3_per_atom": 18.68, "density_g_per_cm3": 16.32, "formation_energy_eV_per_atom": -1.037, "band_gap_eV": 0.0, "magnetic_order": "none"}, "structure": {"cell": {"a": 3.343}, "sites": [["Lu", "1a", 0, 0, 0], ["Ir", "1b", 0.5, 0.5, 0.5]], "relaxed_in": "PBE0", "starting_structure": "a measured one from the Crystallography Open Database", "before_relaxation": {"space_group": "Pm-3m", "cell": {"a": 3.332}, "sites": [["Lu", "1a", 0, 0, 0], ["Ir", "1b", 0.5, 0.5, 0.5]]}}, "measured": ["Measured at an unlisted temperature: a = 3.332 Å (Dwight et al., Acta Crystallographica 18, 835, 1965; COD 2310895). The relaxed volume is 1.0% larger."], "notes_on_the_results": {"notes": ["Relaxed LuIr: space group Pm-3m, 2 atoms in the primitive cell, 18.68 Å³ per atom, 16.32 g/cm³", "Neighbours: Lu has 8 Ir at 2.90 Å and 6 Lu at 3.34 Å. Ir has 8 Lu at 2.90 Å and 6 Ir at 3.34 Å.", "Formation energy: −1.037 eV per atom, from hcp Lu (space group P6_3/mmc, ferromagnetic in the lowest state that our search found in PBE0, unlike the real metal) and fcc Ir (space group Fm-3m).", "Magnetism: no moments. No lower state with moments came from a search in r²SCAN, or from a start with high spins in PBE0.", "r²SCAN had relaxed the crystal to 18.55 Å³ per atom.", "Band gap (PBE0): none, so it is a metal."]}, "run_times": {"this_calculation": ["r²SCAN single point, 6 runs (2 atoms): from 1 s (1,458 k-points, light settings) to 13 s (1,458 k-points, spin-polarised, light settings) on 4 vCPUs, summing to 31 s.", "r²SCAN relaxation, 5 runs (2 atoms, 4 steps): from 22 s (5,488 k-points) to 2.9 min (5,488 k-points, spin-polarised) on 4 vCPUs, summing to 5.2 min.", "PBE0 single point, 3 runs (2 atoms, 1,372 k-points, spin-polarised): 62 s to 2.2 min each on 16 vCPUs (AMD EPYC), summing to 4.4 min.", "PBE0 relaxation (2 atoms, 1,372 k-points, 4 steps): 1.7 min on 16 vCPUs (AMD EPYC).", "Together these used 2.0 vCPU-hours."]}}